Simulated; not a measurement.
{"series": "surface segregation, as the face changes (dopant: Ge; crystal: Si; cover: H)", "what_changes": "the face", "about": "These values are gathered from the members' own records, and the series may have further members that aren't given here. A pair of members is compared in the methods that have both. The methods disagree on it if two put it in opposite orders, each by more than any stated margin, and it's otherwise too close to tell if one is within that margin. Signs are counted likewise. A percentage is null where the mean size is within the margin. Agreement between methods doesn't show that they're right.", "quantities": [{"quantity": "the segregation energy from a deep layer to the lowest site in the outermost layer of the atoms that it replaces, with any cover left in place, in eV", "methods_and_checks": ["Plane-wave PAW DFT on slabs in the DFT code, with no zero-point terms. The structures were relaxed with r²SCAN+rVV10, and any other method is a single point on those. This sort of step missed our check against measurements. Against 6 measured segregation enthalpies on Si(001) and Ge(001), r²SCAN+rVV10 was off by 0.29 eV on average (53% of their mean size), and too low in 4. On the same structures the error was 0.30 eV (53%) in HSE06-D3(BJ), 0.26 eV (47%) in rev-vdW-DF2, 0.28 eV (51%) in RPBE. Of 9 differences over 0.3 eV between those cases, r²SCAN+rVV10 had the right sign in 8, and was off by 0.39 eV (72%) on average. The references are all one laboratory's, from growth that may not have reached equilibrium, and no compound was checked. RPBE has no dispersion term, so can put a state that dispersion binds, as it does a large adsorbed molecule, far too high. The methods' agreement is therefore also counted without it. "], "members": [{"member": "(001)-2×1", "r²SCAN+rVV10": 0.09, "HSE06-D3(BJ)": 0.09, "rev-vdW-DF2": 0.08, "RPBE": 0.07, "ωB97M-V": 0.11}, {"member": "(110)", "r²SCAN+rVV10": 0.12, "HSE06-D3(BJ)": 0.11, "rev-vdW-DF2": 0.11, "RPBE": 0.1, "ωB97M-V": 0.13}, {"member": "(111)", "r²SCAN+rVV10": 0.12, "HSE06-D3(BJ)": 0.12, "rev-vdW-DF2": 0.11, "RPBE": 0.11}], "agreement": {"margin": 0.03, "all methods but RPBE": {"on_each_member's_sign": {"agree": 3, "disagree": 0}, "on_each_pair's_order": {"agree": 0, "disagree": 0, "too_close_to_tell": 3}}, "all methods": {"on_each_member's_sign": {"agree": 3, "disagree": 0}, "on_each_pair's_order": {"agree": 0, "disagree": 0, "too_close_to_tell": 3}}, "HSE06-D3(BJ) against r²SCAN+rVV10": {"on_each_member's_sign": {"agree": 3, "disagree": 0}, "on_each_pair's_order": {"agree": 0, "disagree": 0, "too_close_to_tell": 3}, "mean_difference": -0.00333, "mean_absolute_difference_as_percent_of_the_mean_size": 3.0, "mean_absolute_difference_in_changes_between_members_as_percent_of_their_mean_size": null}, "rev-vdW-DF2 against r²SCAN+rVV10": {"on_each_member's_sign": {"agree": 3, "disagree": 0}, "on_each_pair's_order": {"agree": 0, "disagree": 0, "too_close_to_tell": 3}, "mean_difference": -0.01, "mean_absolute_difference_as_percent_of_the_mean_size": 9.1, "mean_absolute_difference_in_changes_between_members_as_percent_of_their_mean_size": null}, "ωB97M-V against r²SCAN+rVV10": {"on_each_member's_sign": {"agree": 2, "disagree": 0}, "on_each_pair's_order": {"agree": 0, "disagree": 0, "too_close_to_tell": 1}, "mean_difference": 0.015, "mean_absolute_difference_as_percent_of_the_mean_size": 14.3, "mean_absolute_difference_in_changes_between_members_as_percent_of_their_mean_size": null}, "RPBE against r²SCAN+rVV10": {"on_each_member's_sign": {"agree": 3, "disagree": 0}, "on_each_pair's_order": {"agree": 0, "disagree": 0, "too_close_to_tell": 3}, "mean_difference": -0.0167, "mean_absolute_difference_as_percent_of_the_mean_size": 15.2, "mean_absolute_difference_in_changes_between_members_as_percent_of_their_mean_size": null}}}, {"quantity": "the segregation energy from a deep layer to the lowest site in the second outermost layer of the atoms that it replaces, with any cover left in place, in eV", "methods_and_checks": ["Plane-wave PAW DFT on slabs in the DFT code, with no zero-point terms. The structures were relaxed with r²SCAN+rVV10, and any other method is a single point on those. This sort of step missed our check against measurements. Against 6 measured segregation enthalpies on Si(001) and Ge(001), r²SCAN+rVV10 was off by 0.29 eV on average (53% of their mean size), and too low in 4. On the same structures the error was 0.30 eV (53%) in HSE06-D3(BJ), 0.26 eV (47%) in rev-vdW-DF2, 0.28 eV (51%) in RPBE. Of 9 differences over 0.3 eV between those cases, r²SCAN+rVV10 had the right sign in 8, and was off by 0.39 eV (72%) on average. The references are all one laboratory's, from growth that may not have reached equilibrium, and no compound was checked. RPBE has no dispersion term, so can put a state that dispersion binds, as it does a large adsorbed molecule, far too high. The methods' agreement is therefore also counted without it. "], "members": [{"member": "(001)-2×1", "r²SCAN+rVV10": -0.02, "HSE06-D3(BJ)": -0.02, "rev-vdW-DF2": -0.03, "RPBE": -0.02, "ωB97M-V": -0.02}, {"member": "(110)", "r²SCAN+rVV10": 0.0, "HSE06-D3(BJ)": 0.0, "rev-vdW-DF2": -0.01, "RPBE": 0.0, "ωB97M-V": -0.01}, {"member": "(111)", "r²SCAN+rVV10": 0.0, "HSE06-D3(BJ)": 0.01, "rev-vdW-DF2": 0.0, "RPBE": 0.0}], "agreement": {"margin": 0.03, "all methods but RPBE": {"on_each_member's_sign": {"agree": 0, "disagree": 0, "too_close_to_tell": 3}, "on_each_pair's_order": {"agree": 0, "disagree": 0, "too_close_to_tell": 3}}, "all methods": {"on_each_member's_sign": {"agree": 0, "disagree": 0, "too_close_to_tell": 3}, "on_each_pair's_order": {"agree": 0, "disagree": 0, "too_close_to_tell": 3}}, "HSE06-D3(BJ) against r²SCAN+rVV10": {"on_each_member's_sign": {"agree": 0, "disagree": 0, "too_close_to_tell": 3}, "on_each_pair's_order": {"agree": 0, "disagree": 0, "too_close_to_tell": 3}, "mean_difference": 0.00333, "mean_absolute_difference_as_percent_of_the_mean_size": null, "mean_absolute_difference_in_changes_between_members_as_percent_of_their_mean_size": null}, "rev-vdW-DF2 against r²SCAN+rVV10": {"on_each_member's_sign": {"agree": 0, "disagree": 0, "too_close_to_tell": 3}, "on_each_pair's_order": {"agree": 0, "disagree": 0, "too_close_to_tell": 3}, "mean_difference": -0.00667, "mean_absolute_difference_as_percent_of_the_mean_size": null, "mean_absolute_difference_in_changes_between_members_as_percent_of_their_mean_size": null}, "ωB97M-V against r²SCAN+rVV10": {"on_each_member's_sign": {"agree": 0, "disagree": 0, "too_close_to_tell": 2}, "on_each_pair's_order": {"agree": 0, "disagree": 0, "too_close_to_tell": 1}, "mean_difference": -0.005, "mean_absolute_difference_as_percent_of_the_mean_size": null, "mean_absolute_difference_in_changes_between_members_as_percent_of_their_mean_size": null}, "RPBE against r²SCAN+rVV10": {"on_each_member's_sign": {"agree": 0, "disagree": 0, "too_close_to_tell": 3}, "on_each_pair's_order": {"agree": 0, "disagree": 0, "too_close_to_tell": 3}, "mean_difference": 0.0, "mean_absolute_difference_as_percent_of_the_mean_size": null, "mean_absolute_difference_in_changes_between_members_as_percent_of_their_mean_size": null}}}]}